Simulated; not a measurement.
{"film": "amorphous In–Ga–Zn oxide (In:Ga:Zn = 1:3:2)", "defect": "one added H", "series": "Added H atoms in amorphous In–Ga–Zn oxide (In:Ga:Zn = 1:3:2), from site to site", "method": "Plane-wave PAW DFT in our DFT code, at the one k-point (¼, ¼, ¼) and at the film's own fixed lattice. r²SCAN found the structures, with the middle of a smooth cutoff at 330 eV in the searches and then at 540 eV. HSE06, DD-PBE0 and HISS are single points at those structures, at 510 eV. DD-PBE0 has 1/ε∞ = 0.294 of exact exchange, by the film's calculated ε∞, and HISS is a double range-separated hybrid. An even number of electrons was relaxed without spin, and then tested for a lower magnetic state in r²SCAN, but in the hybrids only at saddles with a narrow gap. \"HSE06, relaxed\" is no single point, but has each structure converged again in HSE06. At each charge DFT relaxed starting structures about the site, and for a full shell that stayed there a learned potential proposed more. The lowest form at the site was taken, which needn't be the lowest in the cell. Where hops were searched, it then settled, step by step, into any lower minimum that it reaches with its electrons kept, either over less than 0.2 eV or, if that minimum is no hop away, by a way no higher than its lowest hop. Values are for the settled form unless they say otherwise. H was searched throughout one sphere, of radius 3.5 Å about an O, so its forms lie at different places. At +1 it's a hydroxyl. At −1 it was searched as H⁻ on metal, and separately as a hydroxyl beside two electrons that metals trap within 4.2 Å of the H, and a level takes the lower of those in each method unless it says otherwise. That second search mostly began by drawing two metals together as the O between them made way. It had no learned potential, hops or settling, so how fast its form arises is unknown, and charge 0 wasn't started from it. A hop moves an O or H by over 1.5 Å to another site, or changes what an H is bonded to. It keeps any trapped electrons at every minimum and saddle on its way, and in r²SCAN has a barrier back of at least 0.15 eV. Its barrier is r²SCAN's highest saddle over the start, with no zero-point energy or correction for images. Where it has several, those within 0.1 eV of that one were tested too, and some lower ones, as where its prefactor is large. Its rate adds the waiting time over any of them that lengthens the wait by a quarter or more in some method. An untested one may still be the slowest. A rate is along that one way, and counts no time in any minimum but the start. A hop's end may fall further. A single hop may be undone, so these aren't the activation energies of diffusion. Climbing-image nudged elastic bands (NEBs) ran towards the likeliest neighbouring minima. A saddle was sought at each hump, and any that converged was relaxed down both sides, until saddles, or NEBs with no hump, joined the two ends, or a few rounds had run. The lowest hops found are given, with each sort of end in turn. Rates are from harmonic transition-state theory with quantum modes and no thermal expansion, times Skodje and Truhlar's tunnelling factor for a parabolic barrier. A prefactor is one saddle's rate divided by exp(−barrier/kT), so it includes the zero-point energy, which the barrier leaves out. Every method's rate has r²SCAN's prefactor, in which any other mode within 15 cm⁻¹ of zero counts as 15. The modes are the whole cell's, at the lower cutoff. Structures and charges are r²SCAN's. In, Ga and Zn count as bonded to O within 2.65, 2.35 and 2.5 Å, and to H within 2.45, 2.2 and 2.25. A bond to O is broken or made if it passes that by 0.15 Å on both sides. Coordinates are in Å from the O, the vacant site, the H or the middle of two H.", "film's_making": "The film is modelled by 8 cubic, periodic and stoichiometric cells of 168 atoms, with no surface and no hydrogen of their own. A learned potential cooled each from a melt, at 10 K/ps from 1,900 to 700 K, at no pressure. r²SCAN relaxed the cells to zero pressure, though a cube keeps a shear stress of about 1 GPa, and aged them: it put a vacancy (neutral, and +2) or a proton at each O, or a hydride beside each metal atom, relaxed, undid that and relaxed again, and kept any form that was over 0.04 eV lower with no O–O or metal–metal bond. A wider search can still find lower ones. A sputtered or ALD film isn't made so, and its structure may differ.", "known_errors": "At 34 sites r²SCAN's search was repeated with twice the effort and another seed. Of their 50 lowest barriers, 37 stayed within 0.05 eV. The rest moved by a median of 24%, and three several-fold, mostly as the defect began in another form. At the full cutoff and with opposite finite differences, 12 hops' r²SCAN prefactors moved by 0.08 of a decade (root mean square; 20%), but the harmonic approximation itself wasn't tested. Converged again in cells eight times as large, in r²SCAN at the lower cutoff, 61 barriers moved by 0.10 eV (root mean square; 12% of their mean), and most where the defect rearranges the film widely. Nine more had saddles whose filled level lay over r²SCAN's conduction edge or within 0.3 eV of it, and at least four of those ionised. Even with their electrons kept at the defect, the nine fell by 25% on average (17% in HSE06 at those structures), and two by over 75%. At the same structures, 31 r²SCAN barriers differed in VASP by 0.05 eV (root mean square; 6%). Against the RPA at the same structures, 36 barriers of defects with H were on average 12% lower in r²SCAN, and 7 to 8% in HSE06 and DD-PBE0, while HISS's scattered by 12%. For 24 of bare vacancies, the root mean square difference was 5% in HSE06 and DD-PBE0, 10% in r²SCAN and 14% in HISS. ", "lab_check": "We found no measurement of single hops in a film, or of H⁻'s, so only H⁺'s long-range diffusion was tested. For H⁺ in crystalline In₂O₃, HSE06's diffusivity at 450 °C was 6 times the measured one, within our bar of 30 times, but its activation energy was 44% (0.21 eV) too high, which misses our bar of 25%. In amorphous InGaZnO₄, HSE06's diffusivity (a geometric mean of eight cells) was off from four measured ones by a factor of 12 (from the logarithms' root mean square), within the bar of 30, being about 12 times too low at 100 °C and 19 times too high at 400. Its activation energy was 54% (0.44 eV) over the slope through those four, which misses the bar of 25%, and the other methods' were 46 to 68% over. The search was widened after the first comparison, in which HSE06 had a factor of 14 and 61%. The four are from one study, by way of a later paper's figure, of films rich in H whose ratio we took to be 1:1:1, and don't lie on one line: deuterium's slope up to 200 °C is 0.89 eV, and H's from 300 °C is 1.29. In crystalline ZnO, where we set no bar as measured slopes disagree, HSE06's diffusivity at 300 °C was about 85 times two measured ones, which traps may lower. Models of films' anneals and transistors' drift that were built on like calculations have missed their tests against measurements.", "cell": {"atoms": "In12 Ga36 Zn24 O96", "side_Å": 12.82, "film's_density_g/cm³": 5.48}, "site": "cell 1, site 116, an O that was chosen at random, apart from its cell's others", "charges": [{"charge": "+1", "start": {"hydrogen_is": "a hydroxyl", "hydrogen": [{"nearest_O_Å": 0.997, "next_O_Å": 1.62, "between_those_O_Å": 2.57, "nearest_O's_metals": "Ga at 1.84 Å (4 O), In at 2.17 Å (6 O)", "Bader_charge_e": 0.64}]}, "search": "14 relaxations at neighbouring places, 49 NEBs and 69 saddles", "hops": [{"hop": "the proton moves to another O", "saddles_on_the_way": 2, "H_moves_Å": [3.79], "film's_change": {"furthest_move": "Zn by 0.81 Å", "move_over_0.5_Å": "1 Zn and 1 O", "bonds_made": "1 Ga–O and 1 Zn–O"}, "saddle": {"its_unstable_mode_moves_most": "H", "hydrogen": [{"nearest_O_Å": 1.168, "next_O_Å": 1.34, "between_those_O_Å": 2.5, "nearest_O's_metals": "Ga at 1.90 Å (4 O), Zn at 1.96 Å (4 O), In at 2.27 Å (6 O)", "Bader_charge_e": 0.62}], "atoms_within_3.5_Å_of_the_moving_H_xyz": "H 0.00 0.00 0.00; O -0.40 1.08 0.20; O 0.66 -1.14 -0.26; In 1.72 1.31 0.98; Ga -0.15 2.18 -1.33; Zn -0.71 -2.22 -1.18; O 1.65 1.55 -1.29; Zn -2.08 1.19 1.20; O -1.62 -0.35 2.34; Ga 2.32 -1.83 0.15; O -1.52 -1.07 -2.50; O -3.14 0.03 -0.04; O 2.71 -0.60 1.51; O 0.91 0.81 2.93", "imaginary_wavenumber_cm⁻¹": 880}, "end": {"hydrogen_is": "a hydroxyl", "hydrogen": [{"nearest_O_Å": 0.972, "next_O_Å": 2.46, "between_those_O_Å": 2.82, "nearest_O's_metals": "Ga at 1.95 Å (4 O), Zn at 1.97 Å (4 O), In at 2.41 Å (6 O)", "Bader_charge_e": 0.59}]}, "end_over_the_start_eV": {"r²SCAN": 0.64, "HSE06": 0.7, "DD-PBE0": 0.73, "HISS": 0.83, "HSE06, relaxed": 0.69}, "barrier_eV": {"r²SCAN": 1.06, "HSE06": 1.14, "DD-PBE0": 1.21, "HISS": 1.37, "HSE06, relaxed": 1.14}, "barrier's_range_across_methods": {"eV": 0.31, "percent_of_their_mean": 27}, "zero-point_change_eV": -0.17, "rates": {"100 °C": {"prefactor_THz": 1600.0, "log10_of_the_rate_per_second": {"r²SCAN": 0.9, "HSE06": -0.2, "DD-PBE0": -1.2, "HISS": -3.3, "HSE06, relaxed": -0.2}, "range_in_decades": 4.3, "H's_rate_over_D's": 4.2}, "250 °C": {"prefactor_THz": 370.0, "log10_of_the_rate_per_second": {"r²SCAN": 4.4, "HSE06": 3.6, "DD-PBE0": 2.9, "HISS": 1.4, "HSE06, relaxed": 3.6}, "range_in_decades": 3.0, "H's_rate_over_D's": 2.7}, "400 °C": {"prefactor_THz": 190.0, "log10_of_the_rate_per_second": {"r²SCAN": 6.4, "HSE06": 5.7, "DD-PBE0": 5.2, "HISS": 4.0, "HSE06, relaxed": 5.7}, "range_in_decades": 2.4, "H's_rate_over_D's": 2.2}}}, {"hop": "the proton moves to another O", "saddles_on_the_way": 2, "H_moves_Å": [4.3], "film's_change": {"furthest_move": "Zn by 0.85 Å", "move_over_0.5_Å": "1 Zn and 1 O", "bonds_made": "1 Zn–O"}, "saddle": {"its_unstable_mode_moves_most": "H", "hydrogen": [{"nearest_O_Å": 1.239, "next_O_Å": 1.3, "between_those_O_Å": 2.53, "nearest_O's_metals": "Ga at 2.02 Å (5 O), Ga at 2.02 Å (5 O), Zn at 2.14 Å (4 O)", "Bader_charge_e": 0.61}], "atoms_within_3.5_Å_of_the_moving_H_xyz": "H 0.00 0.00 0.00; O -0.92 0.38 0.74; O 0.77 -0.54 -0.90; Ga -2.48 -0.67 -0.01; O 1.25 1.66 1.68; O -0.10 2.59 -0.86; Zn -0.34 -1.31 -2.38; Zn -0.29 -2.17 1.69; Zn -1.72 2.17 -0.11; Ga -0.49 1.40 2.43; In 1.94 2.14 -0.33; Ga 2.58 -1.01 -0.97; Ga 2.27 0.18 1.99; O 1.53 -1.45 2.17; O -1.98 -1.94 -1.30; O 3.08 0.26 0.30; O -2.75 0.91 -1.32; O -2.29 -1.83 1.45", "imaginary_wavenumber_cm⁻¹": 1275}, "end": {"hydrogen_is": "a hydroxyl", "hydrogen": [{"nearest_O_Å": 0.972, "next_O_Å": 2.08, "between_those_O_Å": 2.58, "nearest_O's_metals": "Ga at 1.96 Å (5 O), Ga at 2.08 Å (5 O), Zn at 2.18 Å (4 O)", "Bader_charge_e": 0.6}]}, "end_over_the_start_eV": {"r²SCAN": 0.51, "HSE06": 0.59, "DD-PBE0": 0.62, "HISS": 0.7, "HSE06, relaxed": 0.58}, "barrier_eV": {"r²SCAN": 1.15, "HSE06": 1.3, "DD-PBE0": 1.4, "HISS": 1.61, "HSE06, relaxed": 1.3}, "barrier's_range_across_methods": {"eV": 0.46, "percent_of_their_mean": 34}, "zero-point_change_eV": -0.2, "rates": {"100 °C": {"prefactor_THz": 15000.0, "log10_of_the_rate_per_second": {"r²SCAN": 0.6, "HSE06": -1.3, "DD-PBE0": -2.7, "HISS": -5.6, "HSE06, relaxed": -1.3}, "range_in_decades": 6.2, "H's_rate_over_D's": 7.4}, "250 °C": {"prefactor_THz": 1900.0, "log10_of_the_rate_per_second": {"r²SCAN": 4.2, "HSE06": 2.8, "DD-PBE0": 1.8, "HISS": -0.2, "HSE06, relaxed": 2.8}, "range_in_decades": 4.4, "H's_rate_over_D's": 3.4}, "400 °C": {"prefactor_THz": 780.0, "log10_of_the_rate_per_second": {"r²SCAN": 6.3, "HSE06": 5.2, "DD-PBE0": 4.4, "HISS": 2.8, "HSE06, relaxed": 5.2}, "range_in_decades": 3.4, "H's_rate_over_D's": 2.5}}}, {"hop": "the proton moves to another O", "saddles_on_the_way": 2, "H_moves_Å": [5.14], "film's_change": {"furthest_move": "Zn by 1.50 Å", "move_over_0.5_Å": "2 Zn and 1 O", "bonds_broken": "1 Zn–O", "bonds_made": "3 Zn–O"}, "saddle": {"its_unstable_mode_moves_most": "O", "hydrogen": [{"nearest_O_Å": 0.987, "next_O_Å": 2.13, "between_those_O_Å": 3.06, "nearest_O's_metals": "Ga at 1.89 Å (4 O), Zn at 2.10 Å (5 O), Zn at 2.27 Å (4 O)", "Bader_charge_e": 0.59}], "moving_O's_metals": "Ga at 1.82 Å (4 O), Zn at 1.97 Å (4 O), In at 2.51 Å (7 O)", "atoms_within_3.5_Å_of_the_moving_O_xyz": "O 0.00 0.00 0.00; Ga 1.64 -0.76 0.26; Zn -1.47 -0.90 -0.96; H -0.25 -0.66 2.01; In 0.52 2.29 0.89; O 1.98 0.46 1.66; O -0.55 -2.58 -1.32; In 1.65 0.88 -2.35; O 2.93 0.17 -0.77; O 0.53 2.70 -1.29; O 0.04 -0.97 2.90; O -1.51 2.83 0.46; O 0.14 -0.23 -3.27; O -2.36 0.22 -2.27; O 2.12 -2.45 0.77; O -3.07 -1.60 0.26; Ga 1.10 0.56 3.27", "imaginary_wavenumber_cm⁻¹": 53}, "end": {"hydrogen_is": "a hydroxyl", "hydrogen": [{"nearest_O_Å": 0.991, "next_O_Å": 1.71, "between_those_O_Å": 2.66, "nearest_O's_metals": "Ga at 1.84 Å (4 O), Zn at 1.95 Å (5 O)", "Bader_charge_e": 0.64}]}, "end_over_the_start_eV": {"r²SCAN": 0.51, "HSE06": 0.58, "DD-PBE0": 0.61, "HISS": 0.67, "HSE06, relaxed": 0.58}, "barrier_eV": {"r²SCAN": 1.17, "HSE06": 1.27, "DD-PBE0": 1.32, "HISS": 1.46, "HSE06, relaxed": 1.27}, "barrier's_range_across_methods": {"eV": 0.29, "percent_of_their_mean": 23}, "zero-point_change_eV": -0.05, "rates": {"100 °C": {"prefactor_THz": 32.0, "log10_of_the_rate_per_second": {"r²SCAN": -2.3, "HSE06": -3.6, "DD-PBE0": -4.4, "HISS": -6.3, "HSE06, relaxed": -3.6}, "range_in_decades": 4.0, "H's_rate_over_D's": 0.9}, "250 °C": {"prefactor_THz": 29.0, "log10_of_the_rate_per_second": {"r²SCAN": 2.2, "HSE06": 1.3, "DD-PBE0": 0.7, "HISS": -0.6, "HSE06, relaxed": 1.3}, "range_in_decades": 2.8, "H's_rate_over_D's": 0.9}, "400 °C": {"prefactor_THz": 28.0, "log10_of_the_rate_per_second": {"r²SCAN": 4.7, "HSE06": 4.0, "DD-PBE0": 3.5, "HISS": 2.5, "HSE06, relaxed": 4.0}, "range_in_decades": 2.2, "H's_rate_over_D's": 0.9}}}]}, {"charge": "−1", "start": {"hydrogen_is": "H on metal", "hydrogen": [{"nearest_O_Å": 2.79, "its_metals": "Zn at 1.69 Å (3 O), Zn at 2.06 Å (4 O)", "Bader_charge_e": -0.49}]}, "search": "40 relaxations at neighbouring places, 20 NEBs and 23 saddles", "ionising": "It can give electrons to the conduction band, as it becomes a hydroxyl. In r²SCAN the lowest such way found has its top 1.15 eV over the start. That is only an upper bound, and has no rate, since the band lies well over its true edge at this k-point.", "hops": [{"hop": "H moves among the metals", "saddles_on_the_way": 2, "H_moves_Å": [1.94], "film's_change": {"furthest_move": "O by 1.14 Å", "move_over_0.5_Å": "2 O, 2 Zn and 2 Ga", "bonds_broken": "2 Ga–O and 1 Zn–O", "bonds_made": "1 In–O, 1 Ga–O and 2 Zn–O"}, "saddle": {"its_unstable_mode_moves_most": "H", "hydrogen": [{"nearest_O_Å": 2.399, "its_metals": "In at 1.93 Å (4 O), Ga at 2.08 Å (4 O)", "Bader_charge_e": -0.5}], "atoms_within_3.5_Å_of_the_moving_H_xyz": "H 0.00 0.00 0.00; In 1.33 -1.36 -0.33; Ga -1.77 -0.95 -0.55; Zn 0.46 0.42 2.31; O -2.15 0.85 -0.63; O 1.47 -1.15 1.74; O -0.42 -2.48 -0.83; O 1.79 -0.41 -2.09; O -1.54 0.78 2.18; Ga -1.79 2.02 0.76; Zn 1.17 1.36 -2.28; O -2.37 -1.97 0.85", "imaginary_wavenumber_cm⁻¹": 195}, "end": {"hydrogen_is": "H on metal", "hydrogen": [{"nearest_O_Å": 2.613, "its_metals": "Ga at 1.63 Å (3 O), In at 2.22 Å (4 O)", "Bader_charge_e": -0.48}]}, "end_over_the_start_eV": {"r²SCAN": 0.36, "HSE06": 0.41, "DD-PBE0": 0.39, "HISS": 0.36, "HSE06, relaxed": 0.41}, "barrier_eV": {"r²SCAN": 0.57, "HSE06": 0.64, "DD-PBE0": 0.66, "HISS": 0.76, "HSE06, relaxed": 0.65}, "barrier's_range_across_methods": {"eV": 0.18, "percent_of_their_mean": 28}, "zero-point_change_eV": -0.01, "rates": {"100 °C": {"prefactor_THz": 0.39, "log10_of_the_rate_per_second": {"r²SCAN": 3.9, "HSE06": 2.9, "DD-PBE0": 2.7, "HISS": 1.4, "HSE06, relaxed": 2.8}, "range_in_decades": 2.5, "H's_rate_over_D's": 1.1}, "250 °C": {"prefactor_THz": 0.34, "log10_of_the_rate_per_second": {"r²SCAN": 6.0, "HSE06": 5.4, "DD-PBE0": 5.2, "HISS": 4.2, "HSE06, relaxed": 5.3}, "range_in_decades": 1.8, "H's_rate_over_D's": 1.1}, "400 °C": {"prefactor_THz": 0.32, "log10_of_the_rate_per_second": {"r²SCAN": 7.2, "HSE06": 6.7, "DD-PBE0": 6.5, "HISS": 5.8, "HSE06, relaxed": 6.6}, "range_in_decades": 1.4, "H's_rate_over_D's": 1.1}}}, {"hop": "H moves among the metals", "saddles_on_the_way": 2, "H_moves_Å": [3.27], "film's_change": {"furthest_move": "O by 1.72 Å", "move_over_0.5_Å": "5 O, 2 Zn and 2 Ga", "bonds_broken": "1 In–O, 1 Ga–O and 3 Zn–O", "bonds_made": "3 Ga–O and 2 Zn–O"}, "saddle": {"its_unstable_mode_moves_most": "H", "hydrogen": [{"nearest_O_Å": 2.314, "its_metals": "Zn at 1.67 Å (3 O), Ga at 2.12 Å (4 O), In at 2.19 Å (4 O), Zn at 2.23 Å (4 O)", "Bader_charge_e": -0.47}], "atoms_within_3.5_Å_of_the_moving_H_xyz": "H 0.00 0.00 0.00; Zn 0.45 1.12 1.16; Ga -1.37 0.16 -1.62; In 1.74 -0.36 -1.27; Zn -0.63 -2.14 -0.05; O 2.20 0.38 0.61; O -0.05 -1.32 -1.91; O -2.23 -0.84 -0.32; O -0.90 1.94 -1.59; O -1.44 1.93 1.16; O -1.39 -0.96 2.40; O 1.11 -2.65 0.72; Ga -2.90 -0.53 1.34; Ga -1.30 3.18 -0.28", "imaginary_wavenumber_cm⁻¹": 118}, "end": {"hydrogen_is": "H on metal", "hydrogen": [{"nearest_O_Å": 2.494, "its_metals": "Zn at 1.73 Å (3 O), In at 2.11 Å (4 O)", "Bader_charge_e": -0.49}]}, "end_over_the_start_eV": {"r²SCAN": 0.09, "HSE06": 0.19, "DD-PBE0": 0.25, "HISS": 0.44, "HSE06, relaxed": 0.19}, "barrier_eV": {"r²SCAN": 0.98, "HSE06": 1.13, "DD-PBE0": 1.2, "HISS": 1.43, "HSE06, relaxed": 1.14}, "barrier's_range_across_methods": {"eV": 0.44, "percent_of_their_mean": 38}, "zero-point_change_eV": -0.04, "rates": {"100 °C": {"prefactor_THz": 1.5, "log10_of_the_rate_per_second": {"r²SCAN": -1.1, "HSE06": -3.1, "DD-PBE0": -4.0, "HISS": -7.1, "HSE06, relaxed": -3.2}, "range_in_decades": 6.0, "H's_rate_over_D's": 0.9}, "250 °C": {"prefactor_THz": 1.3, "log10_of_the_rate_per_second": {"r²SCAN": 2.6, "HSE06": 1.2, "DD-PBE0": 0.5, "HISS": -1.6, "HSE06, relaxed": 1.1}, "range_in_decades": 4.3, "H's_rate_over_D's": 0.9}, "400 °C": {"prefactor_THz": 1.2, "log10_of_the_rate_per_second": {"r²SCAN": 4.7, "HSE06": 3.6, "DD-PBE0": 3.1, "HISS": 1.4, "HSE06, relaxed": 3.5}, "range_in_decades": 3.3, "H's_rate_over_D's": 1.0}}}]}], "note_on_the_runs": "A run of rough relaxations has up to four, with the time of all and the steps of the longest.", "run_times": ["rough r²SCAN relaxations of a search, in our DFT code, 17 runs (169 atoms): 102 to 578 s each on 8 vCPUs (AMD EPYC, Intel Xeon).", "rough r²SCAN bands, with their saddles and descents, in our DFT code, 69 runs (169 atoms): 136 to 2,730 s each on 8 vCPUs (AMD EPYC).", "r²SCAN saddle search and single point, in our DFT code, 6 runs (169 atoms): 184 to 395 s each on 8 vCPUs (AMD EPYC).", "single points in HSE06, DD-PBE0, HISS, with the search for lower states, in our DFT code, 10 runs (169 atoms): 37 to 52 s each on one H200.", "HSE06 saddle search and single point, in our DFT code, 5 runs (169 atoms): 26 to 37 s each on one H200.", "r²SCAN relaxation and single point, in our DFT code, 5 runs (169 atoms): 160 to 278 s each on 8 vCPUs (AMD EPYC).", "HSE06 relaxation and single point, in our DFT code, 5 runs (169 atoms): 21 to 27 s each on one H200.", "the whole cell's rough r²SCAN force constants, by finite differences, in our DFT code, 7 runs (169 atoms): 162 to 213 s each on one H200."]}